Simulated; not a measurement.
{"formula": "RaSr5Se6", "space_group": "C2/m", "property": "relaxed structure and formation energy", "method": {"name": "r²SCAN+rVV10", "program": "dft", "known_error": "On compounds with a large volume per atom in our tests, it missed measured formation enthalpies by 0.06 eV per atom and volumes by 1.7% on average."}, "notes": ["A learned potential took the relaxation's first steps, and DFT finished it. No distortion of lower symmetry was looked for, except any that an order of spins or orbitals brings, so the crystal may be unstable against one.", "The values with spin–orbit coupling rest on a further run, with no atom moved. All the others leave it out.", "The hull is built from a list of measured and predicted phases of these elements, in the same method. Most of those were relaxed by a learned potential and then loosely by DFT, which in a few left the potential's cell as it was.", "A label such as Sr1 counts that element's sites, in the structure's order.", "The formation energy is relative to bcc Ra, fcc Sr (ferromagnetic in r²SCAN+rVV10, unlike the real metal; the moments lower that metal by about 8 meV per Sr atom) and trigonal Se.", "Our list of phases has no other structure of this formula, so none was compared.", "Nearly all the compounds of Ra from which the hull is built are copies of like elements' compounds, so a missing competing phase is likelier than usual.", "Radium has no stable isotope, so this crystal is radioactive.", "The gap in r²SCAN+rVV10 is typically 20 to 30% too narrow, by our tests.", "With spin–orbit coupling a gap in r²SCAN+rVV10 is usually too narrow, so it needn't be nearer the real one than the gap without."], "values": {"formation_energy_eV_per_atom": -2.343, "energy_above_hull_meV_per_atom": 22, "cohesive_energy_eV_per_atom": 4.64, "band_gap_eV": 2.57, "gap_is_direct": false, "least_direct_gap_eV": 2.92, "density_g_per_cm3": 4.93, "volume_Å3_per_atom": 31.92, "magnetic_order": "none", "formation_energy_with_spin_orbit_eV_per_atom": -2.343, "band_gap_with_spin_orbit_eV": 2.43, "least_direct_gap_with_spin_orbit_eV": 2.79, "dimensions_of_bonding": 3, "is_polar": false, "nearest_neighbours_Å": {"Sr–Se": 3.06, "Ra–Se": 3.28}, "neighbours": {"Ra": "6 Se at 3.28 Å [RaSe₆ octahedron]", "Sr1": "6 Se (2 at 3.06 and 4 at 3.18 Å) [SrSe₆ octahedron, angles 86 to 94°]", "Sr2": "6 Se (4 at 3.16 and 2 at 3.17 Å) [SrSe₆ octahedron]", "Sr3": "6 Se (2 at 3.08, 2 at 3.17 and 2 at 3.19 Å) [SrSe₆ octahedron, angles 88 to 94°]", "Se1": "5 Sr (1 at 3.06 and 4 at 3.17 Å) and 1 Ra at 3.28 Å", "Se2": "5 Sr at 3.08 to 3.19 Å and 1 Ra at 3.28 Å"}, "lowest_mixture_of_other_formulas": [{"formula": "SrSe", "space_group": "Fm-3m", "share_of_atoms": 0.833, "formation_energy_eV_per_atom": -2.388, "structure_is_from": "the Materials Project"}, {"formula": "RaSe", "space_group": "Fm-3m", "share_of_atoms": 0.167, "formation_energy_eV_per_atom": -2.251, "structure_is_by_analogy": true}], "energy_above_that_mixture_meV_per_atom": 22}, "structure": {"cell": {"a": 7.774, "b": 13.462, "c": 7.767, "beta": 109.53}, "sites": [["Ra", "2a", 0, 0, 0], ["Sr", "2d", 0, 0.5, 0.5], ["Sr", "4g", 0, 0.3328, 0], ["Sr", "4h", 0, 0.1654, 0.5], ["Se", "4i", 0.2599, 0, 0.7424], ["Se", "8j", 0.2413, 0.327, 0.7434]], "relaxed_in": "r²SCAN+rVV10", "before_relaxation": {"source": "a guess, made by putting other elements into another crystal's structure, with its cell estimated from like compounds, by learned potentials and a fit to DFT's volumes", "space_group": "C2/m", "cell": {"a": 7.786, "b": 13.485, "c": 7.779, "beta": 109.51}, "sites": [["Ra", "2a", 0, 0, 0], ["Sr", "2d", 0, 0.5, 0.5], ["Sr", "4g", 0, 0.3322, 0], ["Sr", "4h", 0, 0.1639, 0.5], ["Se", "4i", 0.2631, 0, 0.7407], ["Se", "8j", 0.2384, 0.3249, 0.7414]]}}, "notes_on_the_results": {"notes": ["Through its 6 Se, Ra shares edges with 12 Sr, and corners with 6 Sr. Through their 6 Se, Sr1 and Sr3 each share edges with 2 Ra and 10 Sr, and corners with 2 Ra and 4 Sr (Sr–Se–Sr 176°). Through its 6 Se, Sr2 shares edges with 3 Ra and 9 Sr, and corners with 6 Sr (Sr–Se–Sr 176°).", "The relaxed crystal is itself among the listed phases, one built by analogy with a form of BaSr₅Se₆.", "No moments survive from a start with parallel spins.", "The band gap is indirect, from Γ to the zone-boundary point k = (0, 1, 0). The least direct gap lies at the zone-boundary point k = (0.5, 0.5, −0.5). Here k is in the reciprocal axes of the conventional cell."]}, "run_times": {"relaxation_and_ground_state": ["The learned potential PET-MAD, first guess at the structure, which DFT may not use (12 atoms): 11 s on 4 vCPUs (AMD EPYC).", "r²SCAN+rVV10 single point, 2 runs (12 atoms, 3×3×3 k-mesh): 39 s and 2.1 min (spin-polarised) on 4 vCPUs (Intel Xeon).", "r²SCAN+rVV10 single point (12 atoms, 5×5×5 k-mesh): 20 s on 16 vCPUs (Intel Xeon).", "r²SCAN+rVV10 relaxation (12 atoms, 3×3×3 k-mesh, 6 steps): 65 s on 16 vCPUs (Intel Xeon).", "r²SCAN+rVV10 single point with band energies, 2 runs (12 atoms, 3×3×3 k-mesh): 10 s (bands at 45 k-points) and 29 s (bands at 81 k-points) on 16 vCPUs.", "r²SCAN+rVV10 single point with band energies (12 atoms, 3×3×3 k-mesh, bands at 11 k-points): 41 s on 4 vCPUs (Intel Xeon).", "r²SCAN+rVV10+SOC single point with band energies, 2 runs (12 atoms, 3×3×3 k-mesh): 76 s (bands at 11 k-points) and 15 min (with a search for the band edges over many further k-points) on 16 vCPUs (Intel Xeon).", "Together these used 5.1 vCPU-hours."]}}